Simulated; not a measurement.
{"formula": "La2RhIr4B4", "space_group": "Fmmm", "property": "optical response and colour of a metal", "method": {"name": "r²SCAN", "program": "dft", "known_error": "In our tests on 21 metals, its reflectance near 633 nm missed the measured one by 4 percentage points in the median, but by 19 to 28 in copper, TiN and AuAl₂, and in an earlier test by 38 in VN."}, "notes": ["The spectrum is that of independent particles, without local fields or spin–orbit coupling. The free electrons' damping isn't calculated, but taken as 0.1 eV. The transitions between bands are smeared by 0.1 eV, and their lifetimes, which would smooth peaks and dips, are left out.", "A reflectance is a flat surface's at normal incidence, and the colour is that of its mirror reflection in daylight. They and ε are means over polarisations. The film is free-standing and has that mean ε, and the sunlight is AM1.5G. The sphere is far smaller than the wavelength, and a value for a range is a mean over photon energy.", "r²SCAN misplaces the f levels of La, so the transitions from or to them are unreliable.", "The lowest plasmon is taken as the first energy at which ε₁ rises through zero with an ε₂ under 2, or under 5 if that zero is sharp."], "structure": {"cell": {"a": 5.555, "b": 10.099, "c": 11.346}, "sites": [["La", "8i", 0, 0, 0.3588], ["Rh", "4a", 0, 0, 0], ["Ir", "8e", 0.25, 0.25, 0], ["Ir", "8f", 0.25, 0.25, 0.25], ["B", "16m", 0, 0.1621, 0.1299]], "relaxed_in": "r²SCAN", "starting_structure": "a calculated one from the Open Quantum Materials Database"}, "values": {"unscreened_plasma_energy_of_free_electrons_eV": 2.74, "least_unscreened_plasma_energy_over_polarisations_eV": 1.95, "polarisation_of_plasmon_and_onset": "along b", "lowest_plasmon_eV": null, "interband_onset_eV": null, "reflectance_percent": {"450 nm": 45, "550 nm": 49, "633 nm": 49, "650 nm": 50}, "permittivity_at_633_nm": {"ε1": 7.8, "ε2": 17}, "interband_ε2": {"0.5 eV": 24, "0.75 eV": 24, "1 eV": 27, "1.25 eV": 22, "1.5 eV": 20, "2 eV": 17, "3 eV": 14, "5 eV": 9.4}, "colour_CIELAB": {"L*": 75, "a*": -1, "b*": 4, "C*": 4}, "sunlight_absorbed_by_an_opaque_piece_percent": 49, "daylight_through_a_10_nm_film_percent": 25, "width_of_hyperbolic_range_eV": 0.0, "absorption_of_a_small_sphere_in_water_um2_per_um3": {"400 to 700 nm": 13, "700 to 1350 nm": 4.2}, "mean_interband_ε2_from_800_to_2500_nm": 23}, "ground_state": {"method": "r²SCAN", "program": "dft", "energy_above_hull_meV_per_atom": 18, "magnetic_order": "none"}, "notes_on_the_results": {"notes": ["The free electrons' plasma energy is 2.74 eV (1.9 along a, 3.8 along b and 2.0 along c). The plasmon is given for light polarised along b, where the crystal conducts best. That polarisation's ε₁ first rises through zero at 1.31 eV, but with an ε₂ of 21 that is too damped to count as a plasmon. That polarisation has no plasmon up to 24 eV.", "Up to 8 eV, the mean ε₂ of the transitions between bands has a local peak of 28 at 1.0 eV. For light polarised along b, the ε₂ of the transitions between bands is already over 1 at 0.3 eV, the lowest energy that is looked at, so no onset is given.", "At 633 nm, by axis, ε is 8.5 + 16i along a, −2.8 + 14i along b and 18 + 22i along c. Depending on the polarisation, it reflects 45% along a, 52% along b and 50% along c, a contrast of 7 points.", "The absorption of a small sphere of it in water has no strong, clear peak between 0.5 and 5 eV, but rises to 39 μm² per μm³ by 5 eV. The sphere's plasmon needs ε₁ near −3.5 and a small ε₂.", "From 5.56 eV to 6.80 eV, ε₁ is negative for one polarisation and positive for another, and that is the widest of several such stretches. But to count as hyperbolic it has to be larger in size than ε₂ in both, and no such range is 0.05 eV wide. Within that stretch it comes nearest at 6.16 eV, where ε is −1.6 + 8.2i along a, 1.8 + 8.5i along b and 1.7 + 10i along c."]}, "run_times": {"this_property": ["r²SCAN single point with independent-particle optics (11 atoms, 8×8×8 k-mesh, 160 bands, k·p interpolation between the k-points): 3.1 min on 4 vCPUs (AMD EPYC)."]}}